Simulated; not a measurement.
{"formula": "Tb(OH)2Cl", "space_group": "P2_1/m", "property": "Bader charges", "method": {"name": "r²SCAN, with Bader's analysis of the density", "program": "our DFT code", "known_error": "In our tests on ten compounds of lanthanides with 4f in the core, our DFT code's charge on the lanthanide was 0.03 to 0.08 e higher than VASP's, and no other element's differed by more."}, "notes": ["A Bader charge is not an oxidation state: in a salt it's usually smaller, and in an alloy it also counts how the atoms share the space.", "Our own script averages the atoms' charges, and gives any maximum of the density on a bond between two like atoms of a non-metal or metalloid to those atoms.", "The remaining notes are on the crystal's structure and ground state.", "Tb is calculated as trivalent, with its 4f electrons held in the core, so their moment and levels are left out. Its PAW file is pslibrary's, regenerated with an added f projector that was set by agreement with VASP.", "Tb's filled 4f level can really lie above the anions' bands, and narrow the gap greatly.", "The gap in r²SCAN is usually too narrow, unless a real 4f level lies inside it."], "structure": {"cell": {"a": 6.183, "b": 3.656, "c": 6.654, "beta": 108.07}, "sites": [["Tb", "2e", 0.2094, 0.25, 0.383], ["O", "2e", 0.0538, 0.25, 0.6611], ["O", "2e", 0.603, 0.25, 0.4117], ["H", "2e", 0.156, 0.25, 0.8045], ["H", "2e", 0.6209, 0.25, 0.2724], ["Cl", "2e", 0.7365, 0.25, 0.9309]], "relaxed_in": "r²SCAN", "starting_structure": "a measured one from the Crystallography Open Database"}, "values": {"mean_charges_e": {"Tb": 2.25, "O": -1.33, "H": 0.59, "Cl": -0.77}, "mean_basin_volumes_Å3": {"Tb": 13.9, "O": 13.1, "H": 2.2, "Cl": 26.9}}, "ground_state": {"method": "r²SCAN", "program": "our DFT code", "energy_above_hull_meV_per_atom": 0, "magnetic_order_without_4f_moments": "none"}, "run_times": {"this_property": ["Our DFT code, r²SCAN single point with Bader charges (12 atoms, 240 k-points): 16 s on 4 vCPUs (AMD EPYC)."]}}